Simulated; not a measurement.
{"film": "amorphous InGaZnO₄ (cooled at 3 K/ps)", "defect": "one H in an oxygen vacancy", "method": "Plane-wave PAW DFT in VASP 6.6.1, with the potentials In_d, Ga_d_GW, Zn, O and H, at 450 eV, in a periodic amorphous cell of about 72 metal atoms, made self-consistent at the one k-point (¼, ¼, ¼). Each run begins with a rough one in PBEsol, which in a charged cell gives a BRMIX warning, as it starts from neutral atoms. Every run is a single point at a structure that r²SCAN relaxed in our DFT code, in a cell that a learned potential had quenched. A defect's structure is a minimum from a search about one site. It needn't be the lowest there, nor its charge the stable one. The cell has one defect for about 100 O, and a uniform background cancels any charge. Its O are matched to the perfect film's by the least movement, which also names any vacant site, and a distance from the defect is from the nearest of that site and its H. r²SCAN and LAK are meta-GGAs, and HSE06 is a screened hybrid. A shift is a core electron's binding energy, as XPS sees it, less its element's mean in the perfect cell. An initial-state shift has no hole, and is that of the depth of r²SCAN's 1s level, for the metals too. A shift with the hole comes from the cost in total energy of taking an electron from one atom's O 1s, In 3d, Ga 2p or Zn 2p shell and out of the cell, while the valence electrons relax, without spin, and the atoms and the other core electrons are held. That cost less the 1s level's depth is set against its mean over eight O, or two atoms of that metal, drawn at random from the perfect cell, and the difference is added to the initial-state shift. A defect's cell is aligned with the perfect one on the levels of the half of the atoms that lie furthest from the defect. The atoms described are any hydroxyl's O, the nearest metal to any H on metal and, where electrons are trapped, the nearby metal or pair of metals whose spheres gain most s electrons in r²SCAN. Beside an H, those must also match the metals that hold the electrons in our DFT code. If that leaves no O or no metal, the most changed one is added, which is that within 4 Å whose 1s level the defect moves most, up or down. In, Ga and Zn count as bonded to O within 2.65, 2.35 and 2.5 Å, and to H within 2.45, 2.2 and 2.25, and H to O within 1.3.", "film's_making": "The film is modelled by 8 cubic, periodic and stoichiometric cells of 168 atoms, with no surface and no hydrogen of their own. A learned potential cooled each from a melt, at 3 K/ps from 1,900 to 700 K, at no pressure. r²SCAN relaxed the cells to zero pressure, though a cube keeps a shear stress of about 1 GPa, and aged them: it put a vacancy (neutral, and +2) or a proton at each O, or a hydride beside each metal atom, relaxed, undid that and relaxed again, and kept any form that was over 0.04 eV lower with no O–O or metal–metal bond. A wider search can still find lower ones. A sputtered or ALD film isn't made so, and its structure may differ.", "known_errors": "An initial-state shift can have the wrong sign beside a defect: in our first 450 or so defects, r²SCAN's hole added 0.4 to 1.0 eV at a hydroxyl, and took 0.3 to 1.0 eV from a metal with trapped electrons, 0.2 ± 0.1 from a hydride's metal and 0.1 ± 0.2 from an O beside a vacancy. Beside a charged defect that was alone, with no free carriers, the shifts would be roughly 0.2 eV higher for each positive charge and lower for each negative one, which can be 100% of them, and that isn't added. The few drawn atoms leave the zero of the shifts with a hole unsure by about 0.04 eV, or 8% of a shift of 0.5 eV. In five defects' cells, a cutoff of 600 eV or four k-points moved r²SCAN's shifts by at most 0.01 eV, or 2% of their mean size. Between gases, such shifts were within about 5% of those of PySCF with all electrons, though each metal had only two or three gases. No larger cell was tried, and no second code has repeated a film.", "lab_check": "Against hydroxyls' measured O 1s shifts in eight crystalline hydroxides and oxyhydroxides, r²SCAN's were 14% (0.16 eV) off on average, mostly too small, which passes our bar of 25%. LAK's and HSE06's were 12% off. In amorphous InGaZnO₄, ZnGa₂O₄ and ZnAl₂O₄, seven separations of O 1s from a metal's line, less the same in that metal's own oxide, were 92% (0.23 eV) off in r²SCAN, which misses that bar, though the sources themselves scatter by 0.1 to 0.3 eV. The shifts of metal–metal bonds in GaSe and InSe had the right sign and were 33% too small, but are too few for a test. No shift at a vacancy or a hydride was checked.", "series": "XPS shifts: single H atoms in oxygen vacancies in amorphous InGaZnO₄ (cooled at 3 K/ps)", "cell": {"name": "cell 2, site 90", "atoms_with_no_defect": "In24 Ga24 Zn24 O96", "side_Å": 12.95, "film's_density_g/cm³": 5.88}, "charge": "−1", "hydrogen_is": "H on metal", "metals_about_the_vacant_site_in_the_perfect_film": "Ga2Zn", "atoms_within_4_Å_of_the_defect_or_described_below,_by_their_numbers_in_this_cell,_xyz_in_Å": "the vacant site: -1.38 1.90 -0.39; H 167: 0.00 0.00 0.00; Zn 53: -0.88 2.07 -1.71; Ga 35: -2.52 1.09 -0.09; Zn 51: -0.93 -1.45 0.22; In 7: 1.64 -0.32 0.78; Ga 37: -0.07 2.73 0.94; O 79: 0.71 2.75 -0.69; O 164: 0.14 -1.98 -1.39; O 116: -2.09 -0.20 1.36; O 77: 0.89 1.35 1.94; O 76: -1.47 2.51 2.19; O 135: 2.42 0.62 -0.92; O 118: 0.63 -1.98 1.72; O 120: -3.92 2.02 0.78; O 134: -1.06 3.85 -2.57; O 136: -3.44 -0.26 -1.03; In 21: -0.87 0.57 3.02; Zn 69: -0.27 -1.18 -3.06; O 117: -0.10 1.00 -3.31; O 103: -1.25 5.19 0.26; Ga 34: 2.77 -0.58 -2.22; O 99: -3.27 1.36 -3.44; Zn 57: -3.49 2.79 2.46; O 159: -1.96 -3.09 -0.09; In 6: -2.27 5.33 -1.71; O 75: 0.75 4.18 1.85; Ga 47: 1.87 3.73 -1.70; O 132: 3.67 -0.54 1.48", "about_this_form": ["A wider search in r²SCAN has since found a lower form at this site and charge.", "In r²SCAN this form's highest filled level lies over the conduction edge or within 0.3 eV of it, so in a larger cell the band may take its electrons.", "The perfect film here is a lower form of the cell, to which the search for this defect led, though the drawn atoms are the first form's.", "Its H is bonded as at charge +1, and metals nearby trap the two further electrons. Except in Ga-rich films with no In, such forms nearly always lie over their site's form at +1 in HSE06, even with the Fermi level at the conduction edge."], "atoms": [{"line": "O 1s of atom 164", "is": "the most changed O within 4 Å", "neighbours_(and_how_many_O_each_metal_has)": "Zn at 1.90 Å (5 O), Zn at 2.00 Å (4 O), In at 2.13 Å (5 O)", "from_the_defect_Å": 2.42, "in_the_perfect_film": "Zn at 1.94 Å (4 O), Zn at 1.95 Å (5 O), In at 2.32 Å (5 O)", "moved_from_there_Å": 0.32, "initial-state_shift_in_r²SCAN_eV": -0.9, "of_which_the_change_from_the_perfect_film_eV": -0.55, "shift_with_the_hole_eV": {"r²SCAN": -1.16, "LAK": -1.19, "HSE06": -1.24}}, {"line": "Zn 2p of atom 51", "is": "the nearest metal to an H on metal", "neighbours": "O at 1.96, 2.00, 2.06 and 2.22 Å; H at 1.74 Å; nearest metal In at 2.86 Å", "from_the_defect_Å": 1.74, "in_the_perfect_film": "O at 1.93, 1.94, 1.94 and 2.13 Å; nearest metal In at 2.98 Å", "moved_from_there_Å": 0.21, "initial-state_shift_in_r²SCAN_eV": -0.14, "of_which_the_change_from_the_perfect_film_eV": -0.29, "shift_with_the_hole_eV": {"r²SCAN": -0.43, "LAK": -0.43, "HSE06": -0.49}}, {"line": "Ga 2p of atom 35", "is": "a metal with a share of the trapped electrons", "neighbours": "O at 1.89, 1.89 and 1.99 Å; nearest metal Zn at 2.50 Å", "from_the_defect_Å": 1.43, "in_the_perfect_film": "O at 1.80, 1.83, 1.83 and 1.89 Å; nearest metal Zn at 2.97 Å", "moved_from_there_Å": 0.42, "s_electrons_gained_in_r²SCAN": 0.1, "initial-state_shift_in_r²SCAN_eV": -0.33, "of_which_the_change_from_the_perfect_film_eV": 0.04, "shift_with_the_hole_eV": {"r²SCAN": -0.83, "LAK": -0.83, "HSE06": -0.89}}, {"line": "Zn 2p of atom 53", "is": "a metal with a share of the trapped electrons", "neighbours": "O at 1.98, 2.01 and 2.08 Å; nearest metal Ga at 2.50 Å", "from_the_defect_Å": 1.42, "in_the_perfect_film": "O at 1.91, 1.93, 1.94 and 2.02 Å; nearest metal Ga at 2.84 Å", "moved_from_there_Å": 0.59, "s_electrons_gained_in_r²SCAN": 0.05, "initial-state_shift_in_r²SCAN_eV": 0.23, "of_which_the_change_from_the_perfect_film_eV": 0.65, "shift_with_the_hole_eV": {"r²SCAN": -0.35, "LAK": -0.38, "HSE06": -0.42}}], "other_atoms_within_4_Å": {"columns": "the atom (and its neighbours), its distance from the defect in Å, its initial-state shift in r²SCAN, and the change in that from the perfect film, in eV", "rows": ["In 7 (4 O and 1 H, was 4 O) 1.85 0.14 -0.47", "Ga 37 (4 O, was 5 O) 2.05 0.45 0.51", "O 79 (Ga2Zn) 2.28 -0.10 0.48", "O 116 (InGaZn2) 2.50 -0.04 -0.45", "O 77 (In3Ga) 2.53 0.21 -0.07", "O 76 (InGaZn2) 2.65 0.11 0.38", "O 135 (InGaZn) 2.66 -0.35 -0.39", "O 118 (In2GaZn) 2.70 0.01 -0.41", "O 120 (InGaZn) 2.80 -0.29 -0.23", "O 134 (In2Zn) 2.94 -0.53 0.07", "O 136 (InGaZn) 3.05 -0.45 -0.22", "In 21 (6 O) 3.19 0.34 0.15", "Zn 69 (5 O) 3.29 -0.01 -0.05", "O 117 (GaZn3) 3.31 0.15 -0.18", "O 103 (In2Ga) 3.35 -0.08 0.05", "Ga 34 (4 O) 3.60 0.19 -0.04", "O 99 (InGa2) 3.63 0.07 -0.04", "Zn 57 (4 O) 3.65 0.16 0.17", "O 159 (InGaZn) 3.66 -0.43 -0.15", "In 6 (5 O) 3.78 -0.02 0.10", "O 75 (In2GaZn) 3.85 0.14 0.00", "Ga 47 (4 O) 3.95 0.01 0.12", "O 132 (In3Zn) 3.99 0.30 -0.05"]}, "initial-state_shifts_in_r²SCAN_of_the_cell's_95_O": {"mean_change_from_the_perfect_film_of_the_16_within_4_Å_eV": -0.11, "greatest_eV": {"here": 1.01, "at_the_same_sites_in_the_perfect_film": 1.01}, "number_over_+0.8_eV": {"here": 2, "at_the_same_sites_in_the_perfect_film": 2}}, "rough_addition_to_the_shifts_beside_the_defect_if_it_were_alone,_with_no_background_or_free_carriers,_as_a_point_charge_in_the_film's_calculated_static_permittivity_eV": -0.2, "mean_seconds_for_one_hole_on_16_vCPUs,_with_the_last_two_starting_from_r²SCAN's_orbitals": {"the start in PBEsol": 232, "r²SCAN": 379, "LAK": 439, "HSE06": 2431}, "run_times": ["r²SCAN ground state, with core levels and field gradients, in VASP, 2 runs (168 atoms): 555 to 671 s each on 16 vCPUs (Intel Xeon).", "single points with a core hole in r²SCAN, then LAK, then HSE06, in VASP, 4 runs (168 atoms): 2,727 to 3,818 s each on 16 vCPUs (AMD EPYC, Intel Xeon).", "LAK ground state, with core levels and field gradients, in VASP (168 atoms): 841 s on 16 vCPUs (AMD EPYC).", "HSE06 ground state, with core levels and field gradients, in VASP (168 atoms): 2,732 s on 16 vCPUs (AMD EPYC)."]}